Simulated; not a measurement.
{"formula": "CaTa2O6", "space_group": "C2/m", "property": "band gap under pressure", "method": {"name": "r²SCAN, from cells of slightly less and more volume with the shape and atoms relaxed, at 0 K", "program": "dft", "known_error": "In our tests of r²SCAN on nine mostly stiff crystals without moments, the gap's dE/d ln V was on average 1.0 eV from the measured one and its dE/dP 7 meV per GPa, though a soft crystal's error per GPa can be many times that."}, "notes": ["The slopes leave out spin–orbit coupling, which can change them.", "The remaining notes are on the crystal's structure and ground state.", "In a wide-gap oxide of Ti, V, Nb, Ta, Mo or W, the gap in r²SCAN is typically 0 to 15% below the measured edge of absorption, by our tests."], "caution": "Some of these results are doubtful; see the notes after them.", "structure": {"cell": {"a": 9.976, "b": 3.817, "c": 7.241, "beta": 116.1}, "sites": [["Ca", "2a", 0, 0, 0], ["Ta", "4i", 0.1785, 0, 0.626], ["O", "4i", 0.0158, 0, 0.6862], ["O", "4i", 0.2995, 0, 0.4336], ["O", "4i", 0.3369, 0, 0.8786]], "relaxed_in": "r²SCAN", "starting_structure": "a calculated one from the Alexandria database"}, "values": {"gap_slope_with_pressure_meV_per_GPa": 3.3, "gap_slope_with_log_volume_eV": -0.34, "least_direct_gap_slope_with_log_volume_eV": -0.34, "hydrostatic_bulk_modulus_GPa": 103}, "ground_state": {"method": "r²SCAN", "program": "dft", "energy_above_hull_meV_per_atom": 46, "band_gap_eV": 4.75, "band_gap_with_spin_orbit_eV": 4.74, "magnetic_order": "none"}, "notes_on_the_results": {"notes": ["With 2% less and more volume (steps of 0.02 in ln V), and the shape and atoms relaxed, the pressure changes by +2.15 and −1.97 GPa, which is a bulk modulus of 103 GPa. Each 1% of volume changes a by 0.29%, b by 0.18% and c by 0.54%, and the angles too.", "The r²SCAN gap changes by +4 meV when squeezed and by −9 meV when stretched, so dE/d ln V is −0.34 eV and dE/dP is 3.3 meV per GPa. The two sides differ, so that slope is rough.", "The gap stays direct, so the least direct gap has nearly the same slope.", "A slope of under 1 eV in the volume is within the method's error, so even its sign is unsure.", "The remaining notes are on the crystal's structure and ground state.", "The crystal lies 46 meV per atom above another structure of this formula, a measured one (COD 9012587) in space group Pnma."]}, "run_times": {"this_property": ["r²SCAN relaxation in a fixed cell, 7 runs (9 atoms, 375 k-points): from 8 s (2 steps) to 18 s (5 steps) on 16 vCPUs (AMD EPYC), summing to 91 s.", "r²SCAN single point with band energies, 3 runs (9 atoms, 72 k-points, bands at 75 k-points): 10 to 11 s each on 4 vCPUs (AMD EPYC), summing to 31 s.", "Together these used 26 vCPU-minutes."]}}